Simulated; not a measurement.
{"formula": "CoRh2Ir", "space_group": "I4/mmm", "property": "magnetic moments under pressure", "method": {"name": "r²SCAN, from cells of slightly less and more volume with the shape and atoms relaxed, at 0 K", "program": "dft", "known_error": "In our tests of r²SCAN on three strongly magnetic metals, the net moment's fall with pressure was within 12% of the measured one in two of them, but three times too small in YFe₂, and in 29 crystals whose d ln m/d ln V was 1 or more, another meta-GGA found no magnetic order in half, and typically differed by a factor of two in the rest."}, "notes": ["The values leave out spin–orbit coupling.", "The remaining notes are on the crystal's structure and ground state.", "r²SCAN puts the magnetic metals Cr, Fe and Co too low in energy beside many of their compounds, so one that has been made can seem unstable, most of all where that element is among its competing phases.", "r²SCAN can give a metal moments that are too large, or that the real one lacks, and can choose the wrong order."], "caution": "The crystal's structure or ground state is in some doubt; see the notes after the results.", "structure": {"cell": {"a": 3.756, "c": 7.524}, "sites": [["Co", "2a", 0, 0, 0], ["Rh", "4d", 0, 0.5, 0.25], ["Ir", "2b", 0, 0, 0.5]], "relaxed_in": "r²SCAN", "starting_structure": "a calculated one from the Alexandria database"}, "values": {"log_moment_slope_with_log_volume": 1.01, "hydrostatic_bulk_modulus_GPa": 270}, "ground_state": {"method": "r²SCAN", "program": "dft", "energy_above_hull_meV_per_atom": 41, "magnetic_order": "antiferromagnetic"}, "notes_on_the_results": {"notes": ["With 2% less and more volume (steps of 0.02 in ln V), and the shape and atoms relaxed, in the same magnetic order, the pressure changes by +5.68 and −5.13 GPa, which is a bulk modulus of 270 GPa. Each 1% of volume changes a by 0.35% and c by 0.31%.", "The integral of the spin density's size, which is 0.64 μB per atom, changes by −2.10% when squeezed and by +1.94% when stretched, so d ln m/d ln V is 1.01.", "The remaining notes are on the crystal's structure and ground state.", "In its magnetic order, a distortion strains the crystal by up to 0.3% and shifts atoms by up to 0.01 Å, which is averaged out in the structure that is given."]}, "run_times": {"this_property": ["r²SCAN relaxation in a fixed cell, 7 runs (8 atoms, 882 k-points, spin-polarised): from 19 s (1 step) to 79 s (3 steps) on 16 vCPUs, summing to 4.7 min."]}}